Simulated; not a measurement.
{"formula": "Bi2O3", "space_group": "P-42_1c", "property": "point defect", "of": {"defect": "O vacancy", "site": ["O", "8e", 0.1794, 0.2111, 0.5467]}, "method": {"name": "HSE06 supercell at one k-point, with the atoms held where r²SCAN left them after a search in PBEsol, and corrected for its size", "program": "VASP 6.6.1, with our DFT code for the band gap and the permittivities, and pydefect 0.10.1 for the correction", "known_error": "Seven anion vacancies' levels were 0.5 eV from measured ones on average."}, "notes": ["In such a compound of Bi, HSE06's gap may be too wide as well as too narrow, and the levels' depths err with it.", "The remaining notes are on the crystal's structure and ground state.", "A real form can lie above another if it is made at high pressure or temperature. DFT can also misrank two forms, as r²SCAN puts rutile above anatase, and hcp Co above bcc.", "With spin–orbit coupling a gap in r²SCAN is usually too narrow, so it needn't be nearer the real one than the gap without."], "caution": "Some of these results are doubtful; see the notes after them.", "values": {"host_band_gap_eV": 2.68, "stable_charges": [2, 0], "further_charges_may_be_stable": true, "transition_levels": [{"charges": "+2/0", "above_valence_band_eV": 2.59, "below_conduction_band_eV": 0.09}]}, "structure": {"cell": {"a": 7.851, "c": 5.637}, "sites": [["Bi", "8e", 0.0271, 0.2586, 0.243], ["O", "4d", 0, 0.5, 0.4018], ["O", "8e", 0.1794, 0.2111, 0.5467]], "relaxed_in": "r²SCAN", "starting_structure": "a measured one from the Crystallography Open Database"}, "ground_state": {"method": "r²SCAN", "program": "our DFT code", "energy_above_hull_meV_per_atom": 8, "magnetic_order": "none"}, "notes_on_the_results": {"notes": ["Charges from +2 to 0 were calculated, in a supercell of 60 atoms whose images lie 9.7 Å apart. There, at one mean-value k-point, away from Γ, VASP relaxed eight defect structures with PBEsol, and then, with r²SCAN, the best at each charge that the defect held. A relaxation stops, often at its first step in the second functional, once it is predicted to gain under 4 meV more in the first or 8 meV in the second, and that gain is counted. One that runs out of steps may have up to 50 meV left. The size correction (after Kumagai and Oba) uses a static permittivity of 19 to 42 by axis. Of two sites it is on the one that is lowest at a charge of +2, by 1.41 eV in PBEsol. Its other charges were started only there, and on another site its levels may differ.", "VASP then ran HSE06 on four of the defect's structures and on the perfect cell, with the atoms held. Those are the states that were stable in r²SCAN or might become so, and the hybrid hasn't tested any other charge. The valence-band top is the perfect cell's highest level, moved by r²SCAN's step from its k-point to the true top, and the gap of 2.7 eV is HSE06's by our DFT code. These values leave out spin–orbit coupling, which narrows the ground state's gap by 0.17 eV.", "As the Fermi level rises through the gap, the defect's charge goes from +2 to 0. (+2/0) lies 2.59 eV above the valence-band top and 0.09 eV below the conduction-band bottom. It takes more than one electron at once, but there the charge +1 lies 0.07 eV higher by a hydrogen-like estimate, so near that a negative U isn't shown. No negative state was found to be stable in the gap.", "Counting from the valence-band top, the study from r²SCAN's energies, in the same gap, has (+2/0) at 2.56 eV.", "At a charge of +2, its 3 nearest Bi (at first 2.12 to 2.38 Å away) move by 0.2 to 0.5 Å outwards. At a charge of 0, its 3 nearest Bi (at first 2.12 to 2.38 Å away) move by up to 0.1 Å outwards and 0.4 Å inwards.", "No run was made at a negative charge, since the search stops where PBEsol shows no level of the defect's own for more electrons, so such a state isn't ruled out.", "The remaining notes are on the crystal's structure and ground state.", "The crystal lies 8 meV per atom above another structure of this formula, a measured one (COD 1526458) in space group P2_1/c.", "Without spin–orbit coupling, a wide gap in r²SCAN of an oxide of Bi is typically within about 10% of the measured edge of absorption."]}, "run_times": {"this_property": ["Our DFT code, r²SCAN single point (20 atoms, 24 k-points): 14 s on 4 vCPUs (AMD EPYC).", "Our DFT code, HSE06 single point (20 atoms, 36 k-points): 66 s on 16 vCPUs (AMD EPYC).", "Our DFT code, r²SCAN single point with band energies (20 atoms, 54 k-points, bands at 4 k-points): 16 s on 4 vCPUs (AMD EPYC).", "Our DFT code, r²SCAN DFPT Γ-point phonons, permittivity and Born charges with their ground state (20 atoms, 48 k-points, further k-points of its own for the field's response): 80 s on 16 vCPUs (AMD EPYC).", "pydefect, finite-size charge corrections, 13 runs: 2 to 4 s each on 4 vCPUs, summing to 32 s.", "Its runs, timed or not, include those on the perfect crystal, and the semilocal search for the defect's structures."]}}